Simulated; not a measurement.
{"formula": "AlMoO(PO4)2", "space_group": "P4/ncc", "property": "vacancy", "of": {"defect": "Mo vacancy", "charge": 0}, "method": {"name": "r²SCAN+U (U = 2.7 eV on Mo) supercell, relaxed in a fixed cell", "program": "dft", "known_error": ""}, "notes": ["Only the neutral defect was calculated, though in a crystal with a gap a charged one may cost less.", "The remaining notes are on the crystal's structure and ground state.", "The gap in r²SCAN+U may be too narrow, but a U on Mo or W can also open a gap in a crystal that is really a metal.", "r²SCAN+U can choose the wrong magnetic order, or give one to a crystal that really has none.", "A U can give moments to a compound with one d electron that really has none, as it does the metal SrVO₃, and VO₂, whose ions really pair."], "structure": {"origin_choice": 2, "cell": {"a": 8.812, "c": 8.718}, "sites": [["Al", "4b", 0.75, 0.25, 0], ["Mo", "4c", 0.25, 0.25, 0.1708], ["P", "8f", 0.0651, 0.9349, 0.25], ["O", "4c", 0.25, 0.25, 0.4793], ["O", "16g", 0.085, 0.1067, 0.2265], ["O", "16g", 0.1178, 0.6512, 0.6084]], "relaxed_in": "r²SCAN+U (U = 2.7 eV on Mo)", "starting_structure": "a measured one from the Crystallography Open Database"}, "values": {"formation_energy_with_its_atom_put_in_its_element_eV": null, "element_as": null, "change_of_net_moment_muB": null}, "ground_state": {"method": "r²SCAN+U", "program": "dft", "energy_above_hull_meV_per_atom": 0, "magnetic_order": "antiferromagnetic"}, "notes_on_the_results": {"notes": ["Its energy isn't settled. Of the 60 atoms over 5.2 Å away, it moves 4 by more than the 0.5 Å that is allowed. The largest such move is O's 0.59 Å, so the supercell may be too small for it, or the crystal unstable. It changes the moments of atoms over 5.2 Å away by up to 0.9 μB, so the supercell has left the crystal's magnetic state. In a supercell of 104 atoms that repeats every 12.4 Å, the calculation gave 10.89 eV for the vacancy, against Mo's fitted energy. The cell's net moment changed by 2.00 μB. A lone vacancy's energy in this crystal may be very different, so nothing here counts as a value. A learned potential (PET-OMat) gave DFT its first guess. Five further starting structures for DFT had a new bond or two between the vacancy's anions, or one anion moved into the empty site. Those gave no clearly lower form."]}, "run_times": {"this_property": ["The learned potential PET-OMat, relaxations of a supercell with a vacancy (103 atoms, 1 defect position): 3.7 min on 16 vCPUs (AMD EPYC).", "r²SCAN+U relaxation in a fixed cell, 21 runs (2×2×2 k-mesh, spin-polarised): from 5.4 min (103 atoms, 13 steps) to 20 min (103 atoms, 26 steps) on 16 vCPUs (Intel Xeon), summing to 4.2 h.", "r²SCAN+U single point, 4 runs (spin-polarised): from 22 s (52 atoms, 16 k-points) to 3.8 min (103 atoms, 16 k-points) on 16 vCPUs (Intel Xeon), summing to 7.7 min.", "Together these used 70 vCPU-hours.", "Its runs, timed or not, include those on the perfect crystal, but not any shared ones behind its element's energy."]}}